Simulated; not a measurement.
{"formula": "V4O7", "space_group": "P-1", "property": "sound speeds, the Debye temperature, and rough estimates of the thermal conductivity", "method": {"name": "Christoffel's equation for sound, starting from the crystal as relaxed in PBE+D3", "program": "dft", "run_in": "PBE+D3", "by_quantity": ["Debye temperature, longitudinal speed of sound, transverse speed of sound: PBE+D3, from the elastic constants"], "in_general": "The elastic constants, from strained cells in the ground state's own method, give the speeds and the Debye temperature. Cahill's model gives the conductivity of a glass, and Slack's formula a rough one for the crystal, with no scattering calculated and the anharmonicity guessed from Poisson's ratio. In our test on 51 measured crystals, with r²SCAN's elastic constants, Slack's was typically off by a factor of 2.6, either way. The ground state's own program gives the stresses. Our own scripts fit the elastic constants to them, and apply the published formulas.", "caveats": ["The ground state's runs didn't search the filling of the open d or f shell, so a state of lower energy, perhaps with a gap, may have been missed."]}, "structure": {"cell": {"a": 5.508, "b": 6.756, "c": 6.999, "alpha": 64.44, "beta": 70.65, "gamma": 75.17}, "sites": [["V", "2i", 0.1816, 0.1035, 0.2587], ["V", "2i", 0.187, 0.0932, 0.7615], ["V", "2i", 0.2813, 0.6291, 0.5845], ["V", "2i", 0.29, 0.6285, 0.0819], ["O", "2i", 0.0279, 0.1729, 0.0187], ["O", "2i", 0.0843, 0.39, 0.2579], ["O", "2i", 0.1705, 0.7751, 0.2979], ["O", "2i", 0.2073, 0.9471, 0.5646], ["O", "2i", 0.3539, 0.3337, 0.5904], ["O", "2i", 0.3991, 0.5321, 0.8399], ["O", "2i", 0.4714, 0.8973, 0.8627]], "relaxed_in": "PBE+D3", "starting_structure": "a measured one from the Crystallography Open Database"}, "values": {"longitudinal_sound_speed_of_a_polycrystal_in_km/s": 8.26, "shear_sound_speed_of_a_polycrystal_in_km/s": 4.27, "Debye_mean_of_the_sound_speeds_in_km/s": 4.76, "highest_sound_speed_in_any_direction_in_km/s": 8.69, "lowest_sound_speed_in_any_direction_in_km/s": 3.47, "acoustic_impedance_of_a_polycrystal_in_MRayl": 39.4, "Debye_temperature_from_the_elastic_constants_in_K": 659, "least_lattice_thermal_conductivity_at_300_K_by_Cahill's_model_in_W/(m_K)": 1.47, "lattice_thermal_conductivity_at_300_K_by_Slack's_formula_in_W/(m_K)": null}, "notes_on_the_results": {"notes": ["Sound, from the elastic constants by the DFT code's PBE+D3: in a polycrystal 8.26 km/s lengthwise and 4.27 in shear, from a bulk modulus of 209 GPa, a shear modulus of 87.1 GPa and a density of 4.77 g/cm³. Its acoustic impedance is 39.4 MRayl.", "The three waves' speeds in km/s are 7.82, 4.81 and 4.15 along a; 8.17, 4.57 and 4.06 along b; 8.45, 4.50 and 3.67 along c. Over all directions they range from 3.47 to 8.69.", "Debye temperature: 659 K, from a mean speed of 4.76 km/s, which is over the single crystal's directions and weights the slowest waves most.", "Cahill's model gives 1.47 W/(m K) at 300 K for the conductivity that its lattice would have as a glass, which is roughly the least that it could have.", "In PBE+D3 it is a metal, whose electrons carry and scatter heat, so Slack's estimate is left out."]}, "run_times": {"this_calculation": ["PBE+D3 relaxation in a fixed cell for the elastic constants, 13 runs (22 atoms, 576 k-points, spin-polarised): from 4.8 min (6 steps) to 12 min (7 steps) on 16 vCPUs, summing to 91 min."]}}